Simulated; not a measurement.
{"formula": "C14H9F3N3", "space_group": "P-1", "property": "refractive index and optical absorption", "method": {"name": "r²SCAN+rVV10 by independent particles, moved to HSE06's gap, without excitons, local fields, phonons or spin–orbit coupling", "program": "dft", "known_error": "We have no test on magnets, and in our tests on 54 other crystals with direct gaps over 1.2 eV, it missed the refractive index measured below the gap by 3% on average."}, "notes": ["In a magnet one shift for all transitions is crude, and those within an ion's own shell, which colour many such crystals, are missing. Local fields, which are strong in a molecule or a molecular ion, would lower the index most along its bonds, and can halve the birefringence.", "The onsets rest on HSE06's gap, which is too narrow in such crystals, and leave out excitons, which lower a real edge and so take back much of that error, or reverse it. In our two tests, that gap lay 0.3 and 0.4 eV above the measured edge of absorption.", "The remaining notes are on the crystal's structure and ground state.", "r²SCAN+rVV10 can choose the wrong magnetic order, or give one to a crystal that really has none."], "caution": "Some of these results are doubtful; see the notes after them.", "structure": {"cell": {"a": 8.222, "b": 8.344, "c": 9.46, "alpha": 81.01, "beta": 66.12, "gamma": 86.6}, "sites": [["C", "2i", -0.0033, 0.2483, 0.4443], ["C", "2i", 0.0349, 0.5158, 0.7257], ["C", "2i", 0.0929, 0.6099, 0.5791], ["C", "2i", 0.1131, 0.4376, 0.1511], ["C", "2i", 0.1385, 0.8337, 0.9521], ["C", "2i", 0.1459, 0.2007, 0.3225], ["C", "2i", 0.1727, 0.8568, 0.079], ["C", "2i", 0.2033, 0.2972, 0.1767], ["C", "2i", 0.2736, 0.7804, 0.8222], ["C", "2i", 0.3418, 0.8268, 0.0789], ["C", "2i", 0.4371, 0.2014, 0.6522], ["C", "2i", 0.4432, 0.7505, 0.8178], ["C", "2i", 0.4684, 0.2, 0.8], ["C", "2i", 0.479, 0.7753, 0.945], ["H", "2i", 0.0058, 0.8535, 0.9554], ["H", "2i", 0.0523, 0.826, 0.4421], ["H", "2i", 0.1046, 0.4061, 0.7454], ["H", "2i", 0.0694, 0.8956, 0.1822], ["H", "2i", 0.1595, 0.5086, 0.0359], ["H", "2i", 0.2083, 0.5735, 0.483], ["H", "2i", 0.2162, 0.0897, 0.3381], ["H", "2i", 0.2463, 0.7616, 0.7234], ["H", "2i", 0.4537, 0.2916, 0.2833], ["N", "2i", 0.3295, 0.2477, 0.9168], ["N", "2i", 0.355, 0.251, 0.0494], ["N", "2i", 0.371, 0.843, 0.2089], ["F", "2i", 0.2755, 0.1448, 0.6807], ["F", "2i", 0.4478, 0.3544, 0.5762], ["F", "2i", 0.4413, 0.8864, 0.4461]], "relaxed_in": "r²SCAN+rVV10", "starting_structure": "a measured one from the Crystallography Open Database"}, "values": {"refractive_index_at_long_wavelengths": 1.81, "electronic_permittivity": 3.27, "refractive_index_at_589_nm": 1.88, "refractive_index_at_589_nm_by_polarisation": {"at 21° from b": 1.59, "along c": 1.96, "at 31° from a": 2.07}, "birefringence_at_long_wavelengths": 0.386, "birefringence_at_589_nm": 0.478, "abbe_number": null, "onset_of_direct_absorption_at_1_per_μm_eV": 1.64, "onset_above_band_gap_eV": 0.03, "onset_of_direct_absorption_at_10_per_μm_eV": 3.29, "direct_absorption_at_589_nm_per_μm": 0, "efficiency_of_an_ideal_solar_cell_0.5_μm_thick_by_direct_absorption_percent": 4.5}, "ground_state": {"method": "r²SCAN+rVV10", "program": "dft", "energy_above_hull_meV_per_atom": 354, "magnetic_order": "antiferromagnetic", "kind_of_order_is_decided_in_this_method": false}, "notes_on_the_results": {"notes": ["Every transition is moved up by 0.74 eV, which makes the least direct gap 1.61 eV, as in HSE06. That is also its band gap.", "The transition across r²SCAN+rVV10's least direct gap is forbidden or nearly so: its Kane energy 2|p|²/m is under 0.01 eV. The first transition at that point whose mean Kane energy is 1 eV or more lies 2.74 eV higher.", "Some polarisation reaches 1 per μm at 1.63 eV, but from 1.73 to 2.97 eV none does, and only at 3.65 eV do they all. The first polarisation lies at 25° from b and the last at 9° from b, 33° apart. In between, the strongest absorption falls back to 0.00 per μm, at 1.89 eV.", "Up to 9 eV, the mean ε₂, smoothed by 0.1 eV, has 5 peaks, of which the lowest in energy and the most prominent are 2.2 at 3.5 eV, 2.0 at 4.4 eV, 2.7 at 5.0 eV and 4.8 at 6.1 eV.", "The mean index rises by 0.0912 from 656 to 486 nm, for an Abbe number of 9.7, which doesn't count, since the crystal absorbs at or near those wavelengths.", "Sunlight (AM1.5G) offers 25.0 mA/cm² above the band gap of 1.61 eV, of which a film 500 nm thick on a mirror, with no reflection at its front, absorbs 3.9. With only the radiative loss of a perfect absorber with that gap, a film's efficiency would be 4.5%.", "A weaker band lies below the main absorption, and the onset at 1 per μm may be either's.", "The remaining notes are on the crystal's structure and ground state.", "The magnetic order is undecided, since the lowest states are too close to rank with confidence.", "The gap depends on the order: in r²SCAN+rVV10 and on the same k-points, another state, with a net moment of 1.0 μB per formula unit, has a gap that is 0.08 eV narrower.", "Where a spin is spread over several atoms, as here, the gap in r²SCAN+rVV10 was typically about half of HSE06's in our tests."]}, "run_times": {"this_property": ["HSE06 single point with band energies (116 atoms, 4 k-points, bands at 7 k-points, spin-polarised): 3.4 min on 32 vCPUs (Intel Xeon).", "r²SCAN+rVV10 single point with independent-particle optics (116 atoms, 48 k-points, 24-point k-mesh for the optics, 483 bands, k·p interpolation between the k-points, spin-polarised): 7.7 min on 16 vCPUs (Intel Xeon).", "r²SCAN+rVV10 single point with independent-particle optics (116 atoms, 48 k-points, 1 k-point for the optics, 138 empty bands, spin-polarised): 4.4 min on 16 vCPUs (AMD EPYC).", "Together these used 5.1 vCPU-hours."]}}